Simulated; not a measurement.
{"formula": "HfZrNi2Pd2In2", "space_group": "P-4m2", "property": "orbital make-up of the electronic states", "method": {"name": "r²SCAN, with Löwdin's projections of the states", "program": "our DFT code", "known_error": "In our tests on 61 crystals, our DFT code and VASP agreed within 0.05 eV on a centre and 1 point on a share nine times in ten, but another choice of orbitals often changes a share by 10 to 60% of itself, and typically moves a centre by 0.1 eV, or by 0.3 for an early metal's d and 0.7 for a metal's p."}, "notes": ["Our DFT code projects the states on free atoms' orbitals, made orthogonal by Löwdin's method, and our own script averages over energy, so counts and shares are approximate.", "A shell's centre is the mean energy of the middle 80% of its filled states, over all its element's atoms, and its marks are the means around their 10% and 90% points. Its count includes its share of the bonds, so a formally empty shell has one too.", "Energies are from the Fermi level, and states are counted down to −12 eV, or −17 for Hf 5d, Zr 4d, In 5s and In 5p. A shell may have gaps between its marks, so its centre is a mean and needn't be a level. Weight in a distant band can pull a mark far out, and the centre too.", "Densities of states are of both spins, and are converged to about 5%, except beside narrow peaks and in dips. Those at the Fermi level are averaged over about 0.1 eV, so beside a steep edge they take in its tail.", "The rest of the states lies in shells that aren't named, such as most elements' outer s, or in no orbital, as between the atoms. Most metals' empty p shells aren't projected on, so their neighbours' counts and shares take in part of that weight.", "These states are calculated without spin–orbit coupling, which would split Hf 5d and In 5p."], "values": {"filled_shells": {"Hf 5d": {"electrons_per_atom": 3.0, "centre_eV": -2.84, "lower_mark_eV": -5.9, "upper_mark_eV": -0.5}, "Zr 4d": {"electrons_per_atom": 3.0, "centre_eV": -2.65, "lower_mark_eV": -5.6, "upper_mark_eV": -0.4}, "Ni 3d": {"electrons_per_atom": 8.9, "centre_eV": -1.8, "lower_mark_eV": -2.9, "upper_mark_eV": -0.8}, "Pd 4d": {"electrons_per_atom": 9.2, "centre_eV": -3.84, "lower_mark_eV": -4.9, "upper_mark_eV": -2.1}, "In 5s": {"electrons_per_atom": 1.1, "centre_eV": -6.66, "lower_mark_eV": -8.3, "upper_mark_eV": -2.4}, "In 5p": {"electrons_per_atom": 2.6, "centre_eV": -3.2, "lower_mark_eV": -5.7, "upper_mark_eV": -0.6}}, "states_at_the_fermi_level_per_eV_per_atom": 0.67, "mean_states_per_eV_per_atom_in_ranges_from_the_fermi_level": {"−1.5 to 0 eV": 0.64, "−0.3 to 0 eV": 0.6, "0 to 0.3 eV": 0.66, "0 to 1.5 eV": 0.4}, "shares_at_the_fermi_level_percent": {"Ni 3d": 29, "Zr 4d": 19, "Hf 5d": 16, "In 5p": 15, "Pd 4d": 12, "In 5s": 1, "the rest": 7}, "states_at_the_fermi_level_per_eV_per_atom_of_its_element": {"Hf 5d": 0.85, "Zr 4d": 1.03, "Ni 3d": 0.78, "Pd 4d": 0.32, "In 5s": 0.025, "In 5p": 0.41}}, "structure": {"cell": {"a": 4.53, "c": 6.456}, "sites": [["Hf", "1a", 0, 0, 0], ["Zr", "1c", 0.5, 0.5, 0.5], ["Ni", "2g", 0, 0.5, 0.2462], ["Pd", "2g", 0, 0.5, 0.754], ["In", "1b", 0.5, 0.5, 0], ["In", "1d", 0, 0, 0.5]], "relaxed_in": "r²SCAN", "starting_structure": "a calculated one from the Open Quantum Materials Database"}, "ground_state": {"method": "r²SCAN", "program": "our DFT code", "energy_above_hull_meV_per_atom": 54, "magnetic_order": "none"}, "notes_on_the_results": {"notes": ["Within 1.5 eV of the Fermi level the density of states, per eV and atom and averaged over about 0.1 eV, is highest (1.49) at the lower end of that range. Within 1.5 eV of the Fermi level it is lowest (0.18) at −1.15 eV."]}, "run_times": {"this_property": ["Our DFT code, r²SCAN single point with density of states (8 atoms, 384 k-points, 2,250-point k-mesh for the density of states): 32 s on 16 vCPUs (AMD EPYC)."]}}